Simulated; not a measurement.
{"formula": "La2ZrPd9", "space_group": "P4/mmm", "property": "phonon-limited electrical resistivity", "method": {"name": "Harmonic phonons and their coupling to the electrons by linear response in r²SCAN, without spin–orbit coupling, and then the Boltzmann equation, whose result our own script scales to the converged plasma energy", "program": "dft", "known_error": "In our tests it gave 0.35 to 1.6 times the measured resistivities of 37 compounds, and typically 0.85 times."}, "notes": ["The mesh of phonons stands for a supercell 12 Å wide. The electrons' smearing of 0.4 eV, with which the phonons were calculated, can hide a weak charge-density wave. For the sums over the Fermi surface, the phonons and their coupling were interpolated onto a much denser mesh.", "The resistivity that is given without an axis is the inverse of the conductivity's mean over directions, the mean free path is a mean too, and the plasma energy a root mean square.", "In our tests on 20 superconductors, λ in r²SCAN was typically 1.5 times the value inferred from experiment."], "caution": "Some of these results are doubtful; see the notes after them.", "structure": {"cell": {"a": 4.13, "c": 12.417}, "sites": [["La", "2g", 0, 0, 0.3301], ["Zr", "1a", 0, 0, 0], ["Pd", "1c", 0.5, 0.5, 0], ["Pd", "2e", 0, 0.5, 0.5], ["Pd", "2h", 0.5, 0.5, 0.3262], ["Pd", "4i", 0, 0.5, 0.1526]], "relaxed_in": "r²SCAN", "starting_structure": "a calculated one from the Alexandria database"}, "values": {"resistivity_300K_microohm_cm": 10, "resistivity_by_axis_300K_microohm_cm": {"a": 10, "c": 9.7}, "resistivity_rise_300K_percent_per_K": 0.35, "resistivity_77K_microohm_cm": 1.8, "resistivity_of_8nm_wire_along_best_of_three_axes_300K_microohm_cm": 18, "current_weighted_mean_free_path_300K_nm": 25, "drude_lifetime_300K_fs": 32, "electronic_thermal_conductivity_by_wiedemann_franz_300K_W_per_m_K": 73, "plasma_energy_eV": 3.9, "plasma_energy_by_axis_eV": {"a": 3.9, "c": 4.0}, "root_mean_square_fermi_speed_1e6_m_per_s": 0.65, "states_of_both_spins_at_fermi_level_per_eV_per_atom": 0.24, "electron_phonon_coupling_lambda": 0.13, "transport_electron_phonon_coupling": 0.14, "phonon_energy_below_which_half_of_the_transport_coupling_lies_meV": 14, "phonon_energy_below_which_half_of_the_resistivity_at_77K_lies_meV": 12}, "ground_state": {"method": "r²SCAN", "program": "dft", "energy_above_hull_meV_per_atom": 4, "magnetic_order": "none"}, "notes_on_the_results": {"notes": ["The density of states is averaged over much less than 0.1 eV, and a mean over that range differs from it.", "In μΩ cm, the resistivity is 1207 times the transport coupling, λ_tr, over the square of the plasma energy in eV, times 0.97 for how fully 300 K excites the phonons, and times 0.92 for the rest: the current favours the states that scatter least, and the bands change within kT of the Fermi level. The rise with temperature and the value at 77 K are by Ziman's formula, which at 77 K lay 10 to 80% above the full Boltzmann equation in our tests.", "The wire is a square one along a, the best of three directions at right angles, whose walls scatter every electron diffusely. Wires in other directions may differ: in our two tests on cubic metals, they gave up to 7% more in NiAl, and about twice as much in ReO₃.", "The mean free path isn't scaled to the converged plasma energy, and its convergence with the mesh for the Fermi surface wasn't checked. With an eighth of the points on the mesh for the Fermi surface, the resistivity comes out 2% higher, and changes by up to 3% along single directions, and the wire's differs by 1%. The full mesh's density of states is within 3% of the converged one. The phonons' own mesh wasn't refined. The phonons were calculated directly at none of the wavevectors that would double the primitive cell, so an instability there could be missed."]}, "run_times": {"this_property": ["r²SCAN single point, 2 runs (12 atoms): 11 s (50 k-points) and 61 s (432 k-points) on 4 vCPUs (Intel Xeon).", "r²SCAN relaxation (12 atoms, 243 k-points, 2 steps): 4 s on 16 vCPUs (AMD EPYC).", "r²SCAN DFPT electron–phonon coupling with its ground state, Boltzmann resistivity and Eliashberg equations (12 atoms, 243 k-points, 9-point q-mesh, 4,608-point fine k- and q-mesh): 18 min on 60 vCPUs (Intel Xeon).", "Together these used 18 vCPU-hours."]}}